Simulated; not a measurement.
{"formula": "Sc10Ge3As3", "space_group": "P-62m", "property": "plasma frequency and Fermi velocity", "method": {"name": "r²SCAN", "program": "The DFT code and BoltzTraP2 26.3.1", "known_error": "In our tests on 28 metals, its plasma frequencies missed the measured ones by 13% in the median and were mostly too high, most of all in the magnets Fe and FeSn, at 1.7 and 2.6 times the measured."}, "notes": ["BoltzTraP2 interpolated the bands from 171 irreducible k-points. The sums over the Fermi surface are at 300 K, without spin–orbit coupling. The plasma frequency is Drude's, unscreened. All electrons are taken to have one mean free path λ, which isn't calculated. Correlations that make electrons heavier are left out."], "structure": {"cell": {"a": 7.926, "c": 5.806}, "sites": [["Sc", "3f", 0.2445, 0, 0], ["Sc", "3g", 0.7546, 0, 0.5], ["Sc", "4h", "1/3", "2/3", 0.2501], ["Ge", "3f", 0.6107, 0, 0], ["As", "3g", 0.3878, 0, 0.5]], "relaxed_in": "r²SCAN", "starting_structure": "a calculated one from the Alexandria database"}, "values": {"plasma_frequency_eV": 2.01, "rms_fermi_velocity_1e5_m_per_s": 2.19, "resistivity_times_mean_free_path_1e-16_ohm_m2": 28.4, "lowest_plasma_frequency_eV": 1.99, "highest_plasma_frequency_eV": 2.04, "resistivity_times_mean_free_path_along_best_axis_1e-16_ohm_m2": 28.0, "resistivity_times_mean_free_path_along_worst_axis_1e-16_ohm_m2": 28.7}, "ground_state": {"method": "r²SCAN", "program": "dft", "energy_above_hull_meV_per_atom": 3, "magnetic_order": "none"}, "notes_on_the_results": {"notes": ["The plasma frequency is 1.99 eV in the ab plane and 2.04 along c, with a root mean square of 2.01. On their own k-mesh, these sums have 0.63 states per eV and atom at the Fermi level.", "The resistivity times λ is 28.7 × 10⁻¹⁶ Ω m² in the ab plane and 28.0 along c, with a harmonic mean of 28.4."]}, "run_times": {"this_property": ["r²SCAN single point with band energies, 5 runs (16 atoms, 175 k-points): from 15 s (bands at 35 k-points) to 74 s (bands at 320 k-points) on 16 vCPUs (AMD EPYC), summing to 3.5 min.", "BoltzTraP2, band interpolation and Boltzmann transport, 3 runs (16 atoms, 8 bands): from 2 s (35 irreducible k-points) to 3 s (171 irreducible k-points) on 4 vCPUs (AMD EPYC), summing to 7 s.", "Together these used 56 vCPU-minutes."]}}